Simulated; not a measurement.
{"formula": "MnPd2Ag", "space_group": "P4/mmm", "property": "Bader charges", "method": {"name": "r²SCAN, with Bader's analysis of the density", "program": "our DFT code", "known_error": "In our tests on over 100 crystals, our DFT code's and VASP's mean charges of an element differed by 0.01 e in the median, and by about 0.3 e at most, in perchlorates, where our DFT code's match a calculation with all the electrons."}, "notes": ["A Bader charge is not an oxidation state: in a salt it's usually smaller, and in an alloy it also counts how the atoms share the space.", "Our own script averages the atoms' charges, and gives any maximum of the density on a bond between two like atoms of a non-metal or metalloid to those atoms.", "Electrons between the atoms, as in an electride, count as an atom's unless the density has a maximum there.", "The remaining notes are on the crystal's structure and ground state.", "r²SCAN can give a metal moments that are too large, or that the real one lacks, and can choose the wrong order."], "structure": {"cell": {"a": 4.087, "c": 3.702}, "sites": [["Mn", "1a", 0, 0, 0], ["Pd", "2e", 0, 0.5, 0.5], ["Ag", "1c", 0.5, 0.5, 0]], "relaxed_in": "r²SCAN", "starting_structure": "a calculated one from the Alexandria database"}, "values": {"mean_charges_e": {"Mn": 0.93, "Pd": -0.43, "Ag": -0.06}, "mean_basin_volumes_Å3": {"Mn": 11.5, "Pd": 17.2, "Ag": 15.9}}, "ground_state": {"method": "r²SCAN", "program": "our DFT code", "energy_above_hull_meV_per_atom": 35, "magnetic_order": "ferromagnetic"}, "run_times": {"this_property": ["Our DFT code, r²SCAN single point with Bader charges (4 atoms, 3,328 k-points, spin-polarised): 84 s on 4 vCPUs (AMD EPYC)."]}}